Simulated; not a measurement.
{"formula": "Zr2Ni2Pd", "space_group": "P4/mbm", "property": "orbital make-up of the electronic states", "method": {"name": "r²SCAN, with Löwdin's projections of the states", "program": "our DFT code", "known_error": "In our tests on 61 crystals, our DFT code and VASP agreed within 0.05 eV on a centre and 1 point on a share nine times in ten, but another choice of orbitals often changes a share by 10 to 60% of itself, and typically moves a centre by 0.1 eV, or by 0.3 for an early metal's d and 0.7 for a metal's p."}, "notes": ["Our DFT code projects the states on free atoms' orbitals, made orthogonal by Löwdin's method, and our own script averages over energy, so counts and shares are approximate.", "A shell's centre is the mean energy of the middle 80% of its filled states, over all its element's atoms, and its marks are the means around their 10% and 90% points. Its count includes its share of the bonds, so a formally empty shell has one too.", "Energies are from the Fermi level, and states are counted down to −12 eV, or −17 for Zr 4d. A shell may have gaps between its marks, so its centre is a mean and needn't be a level. Weight in a distant band can pull a mark far out, and the centre too.", "Densities of states are of both spins, and are converged to about 5%, except beside narrow peaks and in dips. Those at the Fermi level are averaged over about 0.1 eV, so beside a steep edge they take in its tail.", "The rest of the states lies in shells that aren't named, such as most elements' outer s, or in no orbital, as between the atoms. Most metals' empty p shells aren't projected on, so their neighbours' counts and shares take in part of that weight."], "values": {"filled_shells": {"Zr 4d": {"electrons_per_atom": 3.1, "centre_eV": -2.49, "lower_mark_eV": -4.5, "upper_mark_eV": -0.3}, "Ni 3d": {"electrons_per_atom": 8.8, "centre_eV": -2.3, "lower_mark_eV": -3.6, "upper_mark_eV": -1.2}, "Pd 4d": {"electrons_per_atom": 9.2, "centre_eV": -3.24, "lower_mark_eV": -4.3, "upper_mark_eV": -1.6}}, "states_at_the_fermi_level_per_eV_per_atom": 0.63, "mean_states_per_eV_per_atom_in_ranges_from_the_fermi_level": {"−1.5 to 0 eV": 0.79, "−0.3 to 0 eV": 0.69, "0 to 0.3 eV": 0.59, "0 to 1.5 eV": 0.8}, "shares_at_the_fermi_level_percent": {"Zr 4d": 55, "Ni 3d": 21, "Pd 4d": 4, "the rest": 21}, "states_at_the_fermi_level_per_eV_per_atom_of_its_element": {"Zr 4d": 0.86, "Ni 3d": 0.33, "Pd 4d": 0.13}}, "structure": {"cell": {"a": 6.968, "c": 3.273}, "sites": [["Zr", "4g", 0.1743, 0.6743, 0], ["Ni", "4h", 0.3748, 0.8748, 0.5], ["Pd", "2b", 0, 0, 0.5]], "relaxed_in": "r²SCAN", "starting_structure": "a calculated one from the Open Quantum Materials Database"}, "ground_state": {"method": "r²SCAN", "program": "our DFT code", "energy_above_hull_meV_per_atom": 0, "magnetic_order": "none"}, "notes_on_the_results": {"notes": ["Within 1.5 eV of the Fermi level the density of states, per eV and atom and averaged over about 0.1 eV, is highest (1.60) at the lower end of that range. Within 1.5 eV of the Fermi level it is lowest (0.38) at the upper end of that range."]}, "run_times": {"this_property": ["Our DFT code, r²SCAN single point with density of states (10 atoms, 275 k-points, 2,000-point k-mesh for the density of states): 30 s on 16 vCPUs (Intel Xeon)."]}}